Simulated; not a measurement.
{"formula": "RbK3Zn4Cl12", "space_group": "R32", "property": "relaxed structure and formation energy", "method": {"name": "r²SCAN+rVV10", "program": "dft"}, "notes": ["A learned potential took the relaxation's first steps, and DFT finished it. No distortion of lower symmetry was looked for, except any that an order of spins or orbitals brings, so the crystal may be unstable against one.", "The hull is built from a list of measured and predicted phases of these elements, in the same method. Most of those were relaxed by a learned potential and then loosely by DFT, which in a few left the potential's cell as it was.", "A label such as Zn1 counts that element's sites, in the structure's order.", "The formation energy is relative to bcc Rb, bcc K, hcp Zn and Cl₂ molecules.", "Our list of phases has no other structure of this formula, so none was compared.", "The gap of a halide in r²SCAN+rVV10 is typically 25 to 35% too narrow, by our tests."], "structure": {"cell": {"a": 14.773, "c": 10.957}, "sites": [["Rb", "3a", 0, 0, 0], ["K", "9d", 0.5378, 0, 0], ["Zn", "3b", 0, 0, 0.5], ["Zn", "9e", 0.4583, 0, 0.5], ["Cl", "9e", 0.6055, 0, 0.5], ["Cl", "9e", 0.8531, 0, 0.5], ["Cl", "18f", 0.0196, 0.2022, 0.1669]], "relaxed_in": "r²SCAN+rVV10", "before_relaxation": {"source": "a calculated one from the Alexandria database", "space_group": "R32", "cell": {"a": 14.85, "c": 11.984}, "sites": [["Rb", "3a", 0, 0, 0], ["K", "9d", 0.5384, 0, 0], ["Zn", "3b", 0, 0, 0.5], ["Zn", "9e", 0.4569, 0, 0.5], ["Cl", "9e", 0.6055, 0, 0.5], ["Cl", "9e", 0.8522, 0, 0.5], ["Cl", "18f", 0.021, 0.2027, 0.1656]]}}, "values": {"formation_energy_eV_per_atom": -1.685, "energy_above_hull_meV_per_atom": 123, "cohesive_energy_eV_per_atom": 2.99, "band_gap_eV": 4.94, "gap_is_direct": false, "least_direct_gap_eV": 4.98, "density_g_per_cm3": 2.14, "volume_Å3_per_atom": 34.51, "magnetic_order": "none", "dimensions_of_bonding": 3, "is_polar": false, "nearest_neighbours_Å": {"Zn–Cl": 2.17, "K–Cl": 3.04, "Rb–Cl": 3.39}, "neighbours": {"Rb": "6 Cl at 3.39 Å [distorted RbCl₆ trigonal prism]", "K": "6 Cl (2 at 3.04, 2 at 3.05 and 2 at 3.08 Å) [KCl₆ octahedron, angles 73 to 109°]", "Zn1 and Zn2": "3 Cl at 2.17 to 2.18 Å [ZnCl₃ trigonal plane]", "Cl1 and Cl2": "1 Zn at 2.17 Å and 2 K at 3.05 to 3.08 Å", "Cl3": "1 Zn at 2.18 Å, 1 K at 3.04 Å and 1 Rb at 3.39 Å"}, "lowest_mixture_of_other_formulas": [{"formula": "K2ZnCl4", "space_group": "Pna2_1", "share_of_atoms": 0.525, "formation_energy_eV_per_atom": -1.967}, {"formula": "ZnCl2", "space_group": "P4_2/nmc", "share_of_atoms": 0.3, "formation_energy_eV_per_atom": -1.424, "structure_is_from": "the Materials Project"}, {"formula": "Rb2ZnCl4", "space_group": "Pnma", "share_of_atoms": 0.175, "formation_energy_eV_per_atom": -1.991, "structure_is_from": "the Materials Project"}], "energy_above_that_mixture_meV_per_atom": 123}, "notes_on_the_results": {"notes": ["No moments survive from a start with parallel spins.", "The band gap is indirect, from a point near k = (0.87, 0.07, 0) to Γ. The least direct gap lies at Γ. Here k is in the reciprocal axes of the conventional cell."], "on_the_method": {"known_error": "On compounds with a large volume per atom in our tests, it missed measured formation enthalpies by 0.06 eV per atom and volumes by 1.7% on average. Its competing phases and elements may have used any of our builds. Put on one zero, their energies agreed within 0.13 meV per atom in nine of ten, but about one magnetic run in fifty ended in another state."}}, "run_times": {"relaxation_and_ground_state": ["The learned potential PET-MAD, first guess at the structure, which DFT may not use (20 atoms): 11 s on 4 vCPUs (AMD EPYC).", "r²SCAN+rVV10 single point, 2 runs (20 atoms): 12 s (3×3×3 k-mesh, spin-polarised) and 14 s (4×4×4 k-mesh) on 16 vCPUs (Intel Xeon).", "r²SCAN+rVV10 relaxation (20 atoms, 3×3×3 k-mesh, 7 steps): 18 s on 16 vCPUs (Intel Xeon).", "r²SCAN+rVV10 single point with band energies, 2 runs (20 atoms, 3×3×3 k-mesh): 14 s (bands at 15 k-points) and 31 s (bands at 32 k-points) on 16 vCPUs (Intel Xeon).", "Together these used 24 vCPU-minutes."]}}